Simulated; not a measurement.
{"formula": "NiCu4Zn3", "space_group": "Immm", "property": "orbital make-up of the electronic states", "method": {"name": "r²SCAN, with Löwdin's projections of the states", "program": "our DFT code", "known_error": "In our tests on 61 crystals, our DFT code and VASP agreed within 0.05 eV on a centre and 1 point on a share nine times in ten, but another choice of orbitals often changes a share by 10 to 60% of itself, and typically moves a centre by 0.1 eV, or by 0.3 for an early metal's d and 0.7 for a metal's p."}, "notes": ["Our DFT code projects the states on free atoms' orbitals, made orthogonal by Löwdin's method, and our own script averages over energy, so counts and shares are approximate.", "A shell's centre is the mean energy of the middle 80% of its filled states, over all its element's atoms, and its marks are the means around their 10% and 90% points. Its count includes its share of the bonds, so a formally empty shell has one too.", "In our tests against measurement (in arXiv:1505.05245 and arXiv:2007.11150), r²SCAN put the d states of Zn and Cd 1.6 to 3.2 eV too high.", "Energies are from the Fermi level, and states are counted down to −12 eV, or −17 for Zn 3d. A shell may have gaps between its marks, so its centre is a mean and needn't be a level. Weight in a distant band can pull a mark far out, and the centre too.", "Densities of states are of both spins, and are converged to about 5%, except beside narrow peaks and in dips. Those at the Fermi level are averaged over about 0.1 eV, so beside a steep edge they take in its tail."], "caution": "Some of these results are doubtful; see the notes after them.", "values": {"filled_shells": {"Ni 3d": {"electrons_per_atom": 9.1, "centre_eV": -1.7, "lower_mark_eV": -3.4, "upper_mark_eV": -0.9}, "Cu 3d": {"electrons_per_atom": 9.8, "centre_eV": -3.25, "lower_mark_eV": -4.5, "upper_mark_eV": -2.1}, "Zn 3d": {"electrons_per_atom": 10.0, "centre_eV": -7.67, "lower_mark_eV": -8.1, "upper_mark_eV": -7.0}}, "states_at_the_fermi_level_per_eV_per_atom": 0.25, "mean_states_per_eV_per_atom_in_ranges_from_the_fermi_level": {"−1.5 to 0 eV": 0.58, "−0.3 to 0 eV": 0.28, "0 to 0.3 eV": 0.26, "0 to 1.5 eV": 0.26}, "shares_at_the_fermi_level_percent": {"Ni 3d": 20, "Cu 3d": 13, "Zn 3d": 1, "the rest": 66}, "states_at_the_fermi_level_per_eV_per_atom_of_its_element": {"Ni 3d": 0.4, "Cu 3d": 0.065, "Zn 3d": 0.007}}, "structure": {"cell": {"a": 3.478, "b": 3.69, "c": 14.899}, "sites": [["Ni", "2a", 0, 0, 0], ["Cu", "4i", 0, 0, 0.2478], ["Cu", "4j", 0.5, 0, 0.3752], ["Zn", "2c", 0.5, 0.5, 0], ["Zn", "4j", 0.5, 0, 0.1265]], "relaxed_in": "r²SCAN", "starting_structure": "a calculated one from the Alexandria database"}, "ground_state": {"method": "r²SCAN", "program": "our DFT code", "energy_above_hull_meV_per_atom": 4, "magnetic_order": "none"}, "notes_on_the_results": {"notes": ["Within 1.5 eV of the Fermi level the density of states, per eV and atom and averaged over about 0.1 eV, is highest (1.33) at the lower end of that range. Within 1.5 eV of the Fermi level it is lowest (0.21) at the upper end of that range.", "The rest of the states lies in shells that aren't named, such as most elements' outer s, or in no orbital, as between the atoms. At the Fermi level it is so large that the named shells are a poor description. Most metals' empty p shells aren't projected on, so their neighbours' counts and shares take in part of that weight."]}, "run_times": {"this_property": ["Our DFT code, r²SCAN single point with density of states (8 atoms, 11×11×11 k-mesh, 19×19×19 k-mesh for the density of states): 44 s on 16 vCPUs (AMD EPYC)."]}}